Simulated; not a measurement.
{"material": "amorphous Sm₀.₉Nb₀.₁O₁.₁₆N₀.₂₉ on GaN", "family": "amorphous insulators on GaN and silicon carbide", "design": {"channel": "GaN", "host": "Sm", "guest": "Nb", "share": 0.1, "nitrogen": 0.2}, "what": "one periodic stack of amorphous Sm₀.₉Nb₀.₁O₁.₁₆N₀.₂₉ and GaN(0001), with two interfaces", "formula": "Ga120Nb4Sm38H18N134O55", "method": "Quenched from the melt with the learned potential PET-MAD, and partly relaxed in r²SCAN (our DFT code) with the channel's inner planes held. The barriers use this stack's line-up, HSE06 edges for the channel, and dielectric-dependent PBE0 edges for the vibrating glass. The channel is two mirrored halves, whose backs are capped with hydrogen and face each other across a gap.", "check_against_measurements": {"summary": "Barriers for holes were compared with 18 photoemission values from three groups, mostly of simple oxides on GaN. A change of insulator within one group's values was 0.63 eV off, against 1.03 eV for predicting no change, but among the metal oxides alone it was hardly better than predicting no change. Barriers for electrons failed the same check (1.6 eV off, no better than no change), and oxynitrides, the interface's own dipole and the other properties are unchecked.", "properties": {"barrier for holes": {"bar": "missed, with an error in a change of 0.63 eV, where 0.5 was allowed and predicting no change gives 1.03", "least_change_taken_as_resolved": "0.65 eV"}}, "failed": {"barrier for electrons": "an error in a change of 1.63 eV, against a bar of 0.50 and 1.60 for predicting no change"}}, "known_limit": "Against 12 measured cases on GaN and SiC, ten of this method's conduction edges were within about 0.8 eV, as often high as low. MgO's was about 3 eV too low, and that of an oxide of Al and Ti 1.5 eV too high. So a change in the barrier for electrons between insulators was no better than predicting none. Where our DFT code holds a lanthanide's 4f shell in the core, it uses pslibrary's PAW files with an added f projector. That projector was set by agreement with VASP, so a repeat in VASP isn't wholly independent.", "caveats": ["The learned potential treated Sm as Y. DFT has Sm with its 4f shell in the core, so the edges leave out any 4f levels.", "By our own rule, a cell is partly crystallised if its cations' strongest Bragg peak is over half a perfect crystal's. Glassy ones have 0.15 to 0.4 of it, and some lie between.", "The hybrid's gaps of these glasses can miss those of real films by about 2 eV either way. Silica's is 9.9 eV against a measured 8.9 (Afanas'ev and Stesmans, 2000), and MgO's barriers on GaN are 2.3 eV for holes and 0.1 for electrons, against a measured 1.2 and 2.8 (Supardan and colleagues, 2019)."], "quench_ps": 13.8, "partly_crystallised": false, "strongest_bragg_peak_of_the_cations": 0.296, "barriers_ev": {"electrons": 1.102, "holes": -0.397}, "r2scan_gap_at_one_k_point_ev": 1.845, "largest_force_left_ev_angstrom": 0.525, "structure_from_learned_potential": {"lattice_angstrom": [[9.567, 5.524, 0.0], [-9.567, 5.524, 0.0], [0.0, 0.0, 46.894]], "sites_fractional": [["Ga", 0.998, 0.5001, 0.6022], ["Ga", 0.1663, 0.8323, 0.5978], ["Ga", 0.0004, 0.0005, 0.5965], ["Ga", 0.1637, 0.3336, 0.5995], ["Ga", 0.328, 0.6578, 0.5991], ["Ga", 0.3329, 0.1643, 0.6007], ["Ga", 0.5054, 0.5006, 0.5982], ["Ga", 0.6688, 0.8334, 0.5895], ["Ga", 0.4963, 0.9982, 0.5974], ["Ga", 0.6666, 0.334, 0.5987], ["Ga", 0.8376, 0.6686, 0.5982], ["Ga", 0.8272, 0.1642, 0.5966], ["N", 0.1659, 0.6642, 0.5855], ["N", 0.3318, 0.9999, 0.5843], ["N", 0.1694, 0.17, 0.5854], ["N", 0.3341, 0.4964, 0.5852], ["N", 0.497, 0.8285, 0.5855], ["N", 0.4983, 0.3303, 0.585], ["N", 0.6695, 0.6667, 0.5837], ["N", 0.8333, 0.0009, 0.5825], ["N", 0.6611, 0.1647, 0.584], ["N", 0.8351, 0.5002, 0.5851], ["N", 0.0017, 0.834, 0.5838], ["N", 0.9977, 0.3333, 0.5857], ["Ga", 0.1656, 0.6657, 0.5436], ["Ga", 0.3326, 0.0006, 0.543], ["Ga", 0.1684, 0.1682, 0.5434], ["Ga", 0.3332, 0.499, 0.5433], ["Ga", 0.4973, 0.8326, 0.5422], ["Ga", 0.4994, 0.3318, 0.5434], ["Ga", 0.6671, 0.6643, 0.5417], ["Ga", 0.8354, 0.0021, 0.5411], ["Ga", 0.6658, 0.167, 0.5427], ["Ga", 0.8343, 0.4996, 0.5435], ["Ga", 0.0004, 0.8332, 0.5426], ["Ga", 0.0006, 0.3346, 0.5436], ["N", 0.0, 0.5, 0.5293], ["N", 0.1667, 0.8333, 0.5293], ["N", 0.0, 0.0, 0.5293], ["N", 0.1667, 0.3333, 0.5293], ["N", 0.3333, 0.6667, 0.5293], ["N", 0.3333, 0.1667, 0.5293], ["N", 0.5, 0.5, 0.5293], ["N", 0.6667, 0.8333, 0.5293], ["N", 0.5, 0.0, 0.5293], ["N", 0.6667, 0.3333, 0.5293], ["N", 0.8333, 0.6667, 0.5293], ["N", 0.8333, 0.1667, 0.5293], ["Ga", 0.0, 0.5, 0.4876], ["Ga", 0.1667, 0.8333, 0.4876], ["Ga", 0.0, 0.0, 0.4876], ["Ga", 0.1667, 0.3333, 0.4876], ["Ga", 0.3333, 0.6667, 0.4876], ["Ga", 0.3333, 0.1667, 0.4876], ["Ga", 0.5, 0.5, 0.4876], ["Ga", 0.6667, 0.8333, 0.4876], ["Ga", 0.5, 0.0, 0.4876], ["Ga", 0.6667, 0.3333, 0.4876], ["Ga", 0.8333, 0.6667, 0.4876], ["Ga", 0.8333, 0.1667, 0.4876], ["N", 0.1667, 0.6667, 0.4739], ["N", 0.3333, 1.0, 0.4739], ["N", 0.1667, 0.1667, 0.4739], ["N", 0.3333, 0.5, 0.4739], ["N", 0.5, 0.8333, 0.4739], ["N", 0.5, 0.3333, 0.4739], ["N", 0.6667, 0.6667, 0.4739], ["N", 0.8333, 1.0, 0.4739], ["N", 0.6667, 0.1667, 0.4739], ["N", 0.8333, 0.5, 0.4739], ["N", 0.0, 0.8333, 0.4739], ["N", 1.0, 0.3333, 0.4739], ["Ga", 0.1667, 0.6667, 0.4322], ["Ga", 0.3333, 1.0, 0.4322], ["Ga", 0.1667, 0.1667, 0.4322], ["Ga", 0.3333, 0.5, 0.4322], ["Ga", 0.5, 0.8333, 0.4322], ["Ga", 0.5, 0.3333, 0.4322], ["Ga", 0.6667, 0.6667, 0.4322], ["Ga", 0.8333, 1.0, 0.4322], ["Ga", 0.6667, 0.1667, 0.4322], ["Ga", 0.8333, 0.5, 0.4322], ["Ga", 0.0, 0.8333, 0.4322], ["Ga", 1.0, 0.3333, 0.4322], ["N", 0.0, 0.5, 0.4185], ["N", 0.1667, 0.8333, 0.4185], ["N", 0.0, 0.0, 0.4185], ["N", 0.1667, 0.3333, 0.4185], ["N", 0.3333, 0.6667, 0.4185], ["N", 0.3333, 0.1667, 0.4185], ["N", 0.5, 0.5, 0.4185], ["N", 0.6667, 0.8333, 0.4185], ["N", 0.5, 0.0, 0.4185], ["N", 0.6667, 0.3333, 0.4185], ["N", 0.8333, 0.6667, 0.4185], ["N", 0.8333, 0.1667, 0.4185], ["Ga", 0.0, 0.5, 0.3768], ["Ga", 0.1667, 0.8333, 0.3768], ["Ga", 0.0, 0.0, 0.3768], ["Ga", 0.1667, 0.3333, 0.3768], ["Ga", 0.3333, 0.6667, 0.3768], ["Ga", 0.3333, 0.1667, 0.3768], ["Ga", 0.5, 0.5, 0.3768], ["Ga", 0.6667, 0.8333, 0.3768], ["Ga", 0.5, 0.0, 0.3768], ["Ga", 0.6667, 0.3333, 0.3768], ["Ga", 0.8333, 0.6667, 0.3768], ["Ga", 0.8333, 0.1667, 0.3768], ["N", 0.1667, 0.6667, 0.3631], ["N", 0.3333, 1.0, 0.3631], ["N", 0.1667, 0.1667, 0.3631], ["N", 0.3333, 0.5, 0.3631], ["N", 0.5, 0.8333, 0.3631], ["N", 0.5, 0.3333, 0.3631], ["N", 0.6667, 0.6667, 0.3631], ["N", 0.8333, 1.0, 0.3631], ["N", 0.6667, 0.1667, 0.3631], ["N", 0.8333, 0.5, 0.3631], ["N", 0.0, 0.8333, 0.3631], ["N", 1.0, 0.3333, 0.3631], ["H", 0.3333, 1.0, 0.3414], ["H", 0.1667, 0.1667, 0.3414], ["H", 0.3333, 0.5, 0.3414], ["H", 0.5, 0.8333, 0.3414], ["H", 0.6667, 0.6667, 0.3414], ["H", 0.6667, 0.1667, 0.3414], ["H", 0.8333, 0.5, 0.3414], ["H", 0.0, 0.8333, 0.3414], ["H", 1.0, 0.3333, 0.3414], ["Ga", 0.0046, 0.4995, 0.0069], ["Ga", 0.156, 0.8318, 0.0014], ["Ga", 0.0059, 0.0115, 0.0007], ["Ga", 0.1951, 0.3425, 0.9977], ["Ga", 0.3342, 0.6725, 0.9964], ["Ga", 0.3542, 0.1741, 0.9962], ["Ga", 0.4774, 0.495, 1.0], ["Ga", 0.6763, 0.841, 0.9971], ["Ga", 0.4978, 0.9953, 0.0014], ["Ga", 0.6589, 0.3295, 0.0053], ["Ga", 0.8137, 0.6524, 0.9997], ["Ga", 0.8317, 0.171, 0.9994], ["N", 0.1677, 0.6699, 0.0137], ["N", 0.3296, 0.9977, 0.0134], ["N", 0.181, 0.1713, 0.0131], ["N", 0.3284, 0.5137, 0.0161], ["N", 0.5037, 0.8308, 0.0128], ["N", 0.502, 0.3419, 0.0153], ["N", 0.6542, 0.6632, 0.0125], ["N", 0.8361, 0.0076, 0.0141], ["N", 0.6642, 0.1667, 0.0146], ["N", 0.8328, 0.4953, 0.0135], ["N", 0.985, 0.8292, 0.0129], ["N", 0.0101, 0.3333, 0.0115], ["Ga", 0.1702, 0.669, 0.0559], ["Ga", 0.3331, 0.001, 0.055], ["Ga", 0.1695, 0.1678, 0.0547], ["Ga", 0.3326, 0.502, 0.0562], ["Ga", 0.5005, 0.8312, 0.0545], ["Ga", 0.4981, 0.3339, 0.0565], ["Ga", 0.6637, 0.6666, 0.0546], ["Ga", 0.833, 0.9997, 0.0552], ["Ga", 0.6664, 0.1653, 0.0564], ["Ga", 0.8329, 0.5007, 0.0567], ["Ga", 0.9977, 0.8333, 0.055], ["Ga", 0.0022, 0.3309, 0.0552], ["N", 0.0, 0.5, 0.069], ["N", 0.1667, 0.8333, 0.069], ["N", 0.0, 0.0, 0.069], ["N", 0.1667, 0.3333, 0.069], ["N", 0.3333, 0.6667, 0.069], ["N", 0.3333, 0.1667, 0.069], ["N", 0.5, 0.5, 0.069], ["N", 0.6667, 0.8333, 0.069], ["N", 0.5, 0.0, 0.069], ["N", 0.6667, 0.3333, 0.069], ["N", 0.8333, 0.6667, 0.069], ["N", 0.8333, 0.1667, 0.069], ["Ga", 0.0, 0.5, 0.1108], ["Ga", 0.1667, 0.8333, 0.1108], ["Ga", 0.0, 0.0, 0.1108], ["Ga", 0.1667, 0.3333, 0.1108], ["Ga", 0.3333, 0.6667, 0.1108], ["Ga", 0.3333, 0.1667, 0.1108], ["Ga", 0.5, 0.5, 0.1108], ["Ga", 0.6667, 0.8333, 0.1108], ["Ga", 0.5, 0.0, 0.1108], ["Ga", 0.6667, 0.3333, 0.1108], ["Ga", 0.8333, 0.6667, 0.1108], ["Ga", 0.8333, 0.1667, 0.1108], ["N", 0.1667, 0.6667, 0.1244], ["N", 0.3333, 1.0, 0.1244], ["N", 0.1667, 0.1667, 0.1244], ["N", 0.3333, 0.5, 0.1244], ["N", 0.5, 0.8333, 0.1244], ["N", 0.5, 0.3333, 0.1244], ["N", 0.6667, 0.6667, 0.1244], ["N", 0.8333, 1.0, 0.1244], ["N", 0.6667, 0.1667, 0.1244], ["N", 0.8333, 0.5, 0.1244], ["N", 0.0, 0.8333, 0.1244], ["N", 1.0, 0.3333, 0.1244], ["Ga", 0.1667, 0.6667, 0.1662], ["Ga", 0.3333, 1.0, 0.1662], ["Ga", 0.1667, 0.1667, 0.1662], ["Ga", 0.3333, 0.5, 0.1662], ["Ga", 0.5, 0.8333, 0.1662], ["Ga", 0.5, 0.3333, 0.1662], ["Ga", 0.6667, 0.6667, 0.1662], ["Ga", 0.8333, 1.0, 0.1662], ["Ga", 0.6667, 0.1667, 0.1662], ["Ga", 0.8333, 0.5, 0.1662], ["Ga", 0.0, 0.8333, 0.1662], ["Ga", 1.0, 0.3333, 0.1662], ["N", 0.0, 0.5, 0.1798], ["N", 0.1667, 0.8333, 0.1798], ["N", 0.0, 0.0, 0.1798], ["N", 0.1667, 0.3333, 0.1798], ["N", 0.3333, 0.6667, 0.1798], ["N", 0.3333, 0.1667, 0.1798], ["N", 0.5, 0.5, 0.1798], ["N", 0.6667, 0.8333, 0.1798], ["N", 0.5, 0.0, 0.1798], ["N", 0.6667, 0.3333, 0.1798], ["N", 0.8333, 0.6667, 0.1798], ["N", 0.8333, 0.1667, 0.1798], ["Ga", 0.0, 0.5, 0.2215], ["Ga", 0.1667, 0.8333, 0.2215], ["Ga", 0.0, 0.0, 0.2215], ["Ga", 0.1667, 0.3333, 0.2215], ["Ga", 0.3333, 0.6667, 0.2215], ["Ga", 0.3333, 0.1667, 0.2215], ["Ga", 0.5, 0.5, 0.2215], ["Ga", 0.6667, 0.8333, 0.2215], ["Ga", 0.5, 0.0, 0.2215], ["Ga", 0.6667, 0.3333, 0.2215], ["Ga", 0.8333, 0.6667, 0.2215], ["Ga", 0.8333, 0.1667, 0.2215], ["N", 0.1667, 0.6667, 0.2352], ["N", 0.3333, 1.0, 0.2352], ["N", 0.1667, 0.1667, 0.2352], ["N", 0.3333, 0.5, 0.2352], ["N", 0.5, 0.8333, 0.2352], ["N", 0.5, 0.3333, 0.2352], ["N", 0.6667, 0.6667, 0.2352], ["N", 0.8333, 1.0, 0.2352], ["N", 0.6667, 0.1667, 0.2352], ["N", 0.8333, 0.5, 0.2352], ["N", 0.0, 0.8333, 0.2352], ["N", 1.0, 0.3333, 0.2352], ["H", 0.3333, 1.0, 0.2569], ["H", 0.1667, 0.1667, 0.2569], ["H", 0.3333, 0.5, 0.2569], ["H", 0.5, 0.8333, 0.2569], ["H", 0.6667, 0.6667, 0.2569], ["H", 0.6667, 0.1667, 0.2569], ["H", 0.8333, 0.5, 0.2569], ["H", 0.0, 0.8333, 0.2569], ["H", 1.0, 0.3333, 0.2569], ["Sm", 0.2862, 0.4974, 0.9267], ["Sm", 0.4754, 0.1289, 0.8011], ["O", 0.6783, 0.3381, 0.6377], ["O", 0.1729, 0.8465, 0.6373], ["Sm", 0.3125, 0.873, 0.9374], ["O", 0.5347, 0.5076, 0.6366], ["O", 0.5483, 0.4382, 0.7493], ["O", 0.0408, 0.317, 0.8325], ["Sm", 0.2432, 0.1708, 0.9349], ["Sm", 0.4098, 0.4272, 0.7893], ["Sm", 0.5454, 0.8258, 0.7867], ["O", 0.9653, 0.2138, 0.7529], ["Sm", 0.8466, 0.2776, 0.7246], ["Nb", 0.8889, 0.0218, 0.7679], ["Sm", 0.7135, 0.5128, 0.6657], ["N", 0.7077, 0.9205, 0.7534], ["N", 0.9056, 0.7685, 0.8418], ["O", 0.4656, 0.129, 0.8484], ["Sm", 0.4537, 0.8003, 0.6667], ["O", 0.9461, 0.4459, 0.8733], ["O", 0.9832, 0.022, 0.6897], ["O", 0.3155, 0.6738, 0.9557], ["O", 0.652, 0.3649, 0.9094], ["O", 0.2762, 0.1948, 0.7179], ["Sm", 0.4916, 0.2479, 0.7179], ["O", 0.3019, 0.4885, 0.7531], ["O", 0.7353, 0.8705, 0.9589], ["O", 0.3431, 0.3508, 0.8356], ["O", 0.298, 0.4583, 0.6929], ["N", 0.8153, 0.1869, 0.9594], ["Sm", 0.6098, 0.1657, 0.9356], ["O", 0.8584, 0.648, 0.7813], ["Sm", 0.4798, 0.5631, 0.7197], ["O", 0.7941, 0.1311, 0.6345], ["O", 0.2087, 0.2305, 0.7767], ["O", 0.3701, 0.3385, 0.9056], ["O", 0.5251, 0.4301, 0.6916], ["N", 0.5025, 0.9748, 0.9079], ["O", 0.5124, 0.6161, 0.9166], ["Sm", 0.3377, 0.8859, 0.7255], ["O", 0.1075, 0.6014, 0.8026], ["Sm", 0.1659, 0.2996, 0.7283], ["Sm", 0.8289, 0.927, 0.8543], ["Sm", 0.1305, 0.5585, 0.8476], ["N", 0.4622, 0.0339, 0.6899], ["N", 0.9684, 0.9275, 0.7484], ["O", 0.3272, 0.6319, 0.6387], ["Sm", 0.7163, 0.6175, 0.8184], ["N", 0.5284, 0.6435, 0.8126], ["O", 0.8246, 0.0206, 0.9075], ["Sm", 0.6022, 0.8443, 0.9209], ["Sm", 0.1348, 0.1731, 0.8232], ["O", 0.9432, 0.5049, 0.7414], ["O", 0.1532, 0.8049, 0.7548], ["Sm", 0.165, 0.5917, 0.7609], ["N", 0.0279, 0.509, 0.6424], ["O", 0.5862, 0.3755, 0.8043], ["O", 0.6289, 0.5167, 0.8615], ["Sm", 0.8191, 0.5384, 0.8831], ["Sm", 0.9485, 0.7189, 0.7363], ["Nb", 0.9155, 0.1111, 0.9414], ["Sm", 0.8236, 0.1938, 0.8131], ["O", 0.728, 0.2435, 0.775], ["N", 0.0507, 0.0787, 0.8661], ["O", 0.2551, 0.6904, 0.6899], ["O", 0.7739, 0.1216, 0.8571], ["N", 0.3318, 0.1532, 0.6425], ["Sm", 0.9925, 0.8572, 0.6637], ["Sm", 0.9444, 0.8114, 0.9449], ["N", 0.0271, 0.0431, 0.9604], ["O", 0.9285, 0.7373, 0.9033], ["O", 0.6005, 0.8179, 0.8711], ["O", 0.1803, 0.9118, 0.6925], ["O", 0.7677, 0.6076, 0.9613], ["Sm", 0.472, 0.5947, 0.8628], ["O", 0.2265, 0.0162, 0.8043], ["O", 0.7069, 0.3275, 0.6998], ["O", 0.569, 0.0016, 0.8121], ["Sm", 0.2005, 0.0479, 0.7572], ["N", 0.8792, 0.0239, 0.809], ["Sm", 0.661, 0.1671, 0.6637], ["O", 0.8465, 0.6813, 0.6368], ["Sm", 0.3589, 0.3585, 0.6601], ["O", 0.5008, 0.9744, 0.9633], ["O", 0.1172, 0.7982, 0.9634], ["O", 0.2007, 0.9742, 0.9162], ["Sm", 0.9639, 0.1595, 0.6615], ["O", 0.9831, 0.0049, 0.6345], ["Sm", 0.9815, 0.2474, 0.8777], ["Sm", 0.732, 0.4334, 0.7676], ["O", 0.4179, 0.0843, 0.7529], ["O", 0.2643, 0.5389, 0.8798], ["Sm", 0.5431, 0.9894, 0.8616], ["O", 0.0771, 0.2724, 0.9237], ["N", 0.3425, 0.4023, 0.9663], ["O", 0.0319, 0.3551, 0.6943], ["O", 0.7766, 0.0967, 0.6933], ["Nb", 0.3154, 0.9949, 0.6615], ["Sm", 0.0735, 0.7846, 0.8086], ["Sm", 0.0962, 0.896, 0.8746], ["O", 0.161, 0.3429, 0.6406], ["Nb", 0.1566, 0.5125, 0.6667], ["O", 0.3815, 0.766, 0.7556], ["Sm", 0.4597, 0.2998, 0.8671], ["Sm", 0.784, 0.9021, 0.7095], ["N", 0.4461, 0.2075, 0.9587], ["Sm", 0.5538, 0.4521, 0.9378], ["O", 0.4752, 0.9757, 0.6371], ["O", 0.1768, 0.7788, 0.8505], ["O", 0.5761, 0.7531, 0.6939], ["O", 0.8322, 0.7106, 0.6973]]}, "structure_after_r2scan": {"lattice_angstrom": [[9.567, 5.524, 0.0], [-9.567, 5.524, 0.0], [0.0, 0.0, 46.894]], "sites_fractional": [["Ga", 0.997, 0.4984, 0.6023], ["Ga", 0.1673, 0.8322, 0.5978], ["Ga", 0.0007, 0.0017, 0.5961], ["Ga", 0.1659, 0.3347, 0.5997], ["Ga", 0.3262, 0.6564, 0.5983], ["Ga", 0.3333, 0.1644, 0.6004], ["Ga", 0.5034, 0.4995, 0.599], ["Ga", 0.6697, 0.8337, 0.5901], ["Ga", 0.4966, 0.9996, 0.5959], ["Ga", 0.6669, 0.3364, 0.5972], ["Ga", 0.8383, 0.6699, 0.5976], ["Ga", 0.8253, 0.1604, 0.5958], ["N", 0.1644, 0.6631, 0.5852], ["N", 0.3311, 0.9998, 0.5837], ["N", 0.1701, 0.1709, 0.5852], ["N", 0.3341, 0.4963, 0.5847], ["N", 0.4972, 0.8284, 0.5852], ["N", 0.4973, 0.3311, 0.5846], ["N", 0.6681, 0.6657, 0.5838], ["N", 0.8336, 0.9993, 0.5817], ["N", 0.6619, 0.1662, 0.5832], ["N", 0.837, 0.5021, 0.5845], ["N", 0.0036, 0.8359, 0.5836], ["N", 0.9973, 0.3313, 0.5858], ["Ga", 0.1652, 0.6656, 0.5436], ["Ga", 0.332, 0.0007, 0.5428], ["Ga", 0.1686, 0.1685, 0.5436], ["Ga", 0.3333, 0.4987, 0.5433], ["Ga", 0.4975, 0.8323, 0.5422], ["Ga", 0.4989, 0.3322, 0.5434], ["Ga", 0.6668, 0.6641, 0.542], ["Ga", 0.8353, 0.0016, 0.5409], ["Ga", 0.666, 0.1674, 0.5423], ["Ga", 0.8349, 0.5002, 0.5434], ["Ga", 0.0008, 0.8336, 0.5427], ["Ga", 0.0007, 0.3345, 0.5438], ["N", 0.0, 0.5, 0.5293], ["N", 0.1667, 0.8333, 0.5293], ["N", 0.0, 0.0, 0.5293], ["N", 0.1667, 0.3333, 0.5293], ["N", 0.3333, 0.6667, 0.5293], ["N", 0.3333, 0.1667, 0.5293], ["N", 0.5, 0.5, 0.5293], ["N", 0.6667, 0.8333, 0.5293], ["N", 0.5, 0.0, 0.5293], ["N", 0.6667, 0.3333, 0.5293], ["N", 0.8333, 0.6667, 0.5293], ["N", 0.8333, 0.1667, 0.5293], ["Ga", 0.0, 0.5, 0.4876], ["Ga", 0.1667, 0.8333, 0.4876], ["Ga", 0.0, 0.0, 0.4876], ["Ga", 0.1667, 0.3333, 0.4876], ["Ga", 0.3333, 0.6667, 0.4876], ["Ga", 0.3333, 0.1667, 0.4876], ["Ga", 0.5, 0.5, 0.4876], ["Ga", 0.6667, 0.8333, 0.4876], ["Ga", 0.5, 0.0, 0.4876], ["Ga", 0.6667, 0.3333, 0.4876], ["Ga", 0.8333, 0.6667, 0.4876], ["Ga", 0.8333, 0.1667, 0.4876], ["N", 0.1667, 0.6667, 0.4739], ["N", 0.3333, 1.0, 0.4739], ["N", 0.1667, 0.1667, 0.4739], ["N", 0.3333, 0.5, 0.4739], ["N", 0.5, 0.8333, 0.4739], ["N", 0.5, 0.3333, 0.4739], ["N", 0.6667, 0.6667, 0.4739], ["N", 0.8333, 1.0, 0.4739], ["N", 0.6667, 0.1667, 0.4739], ["N", 0.8333, 0.5, 0.4739], ["N", 0.0, 0.8333, 0.4739], ["N", 1.0, 0.3333, 0.4739], ["Ga", 0.1667, 0.6667, 0.4322], ["Ga", 0.3333, 1.0, 0.4322], ["Ga", 0.1667, 0.1667, 0.4322], ["Ga", 0.3333, 0.5, 0.4322], ["Ga", 0.5, 0.8333, 0.4322], ["Ga", 0.5, 0.3333, 0.4322], ["Ga", 0.6667, 0.6667, 0.4322], ["Ga", 0.8333, 1.0, 0.4322], ["Ga", 0.6667, 0.1667, 0.4322], ["Ga", 0.8333, 0.5, 0.4322], ["Ga", 0.0, 0.8333, 0.4322], ["Ga", 1.0, 0.3333, 0.4322], ["N", 0.0, 0.5, 0.4185], ["N", 0.1667, 0.8333, 0.4185], ["N", 0.0, 0.0, 0.4185], ["N", 0.1667, 0.3333, 0.4185], ["N", 0.3333, 0.6667, 0.4185], ["N", 0.3333, 0.1667, 0.4185], ["N", 0.5, 0.5, 0.4185], ["N", 0.6667, 0.8333, 0.4185], ["N", 0.5, 0.0, 0.4185], ["N", 0.6667, 0.3333, 0.4185], ["N", 0.8333, 0.6667, 0.4185], ["N", 0.8333, 0.1667, 0.4185], ["Ga", 0.0, 0.5, 0.3768], ["Ga", 0.1667, 0.8333, 0.3768], ["Ga", 0.0, 0.0, 0.3768], ["Ga", 0.1667, 0.3333, 0.3768], ["Ga", 0.3333, 0.6667, 0.3768], ["Ga", 0.3333, 0.1667, 0.3768], ["Ga", 0.5, 0.5, 0.3768], ["Ga", 0.6667, 0.8333, 0.3768], ["Ga", 0.5, 0.0, 0.3768], ["Ga", 0.6667, 0.3333, 0.3768], ["Ga", 0.8333, 0.6667, 0.3768], ["Ga", 0.8333, 0.1667, 0.3768], ["N", 0.1667, 0.6667, 0.3631], ["N", 0.3333, 1.0, 0.3631], ["N", 0.1667, 0.1667, 0.3631], ["N", 0.3333, 0.5, 0.3631], ["N", 0.5, 0.8333, 0.3631], ["N", 0.5, 0.3333, 0.3631], ["N", 0.6667, 0.6667, 0.3631], ["N", 0.8333, 1.0, 0.3631], ["N", 0.6667, 0.1667, 0.3631], ["N", 0.8333, 0.5, 0.3631], ["N", 0.0, 0.8333, 0.3631], ["N", 1.0, 0.3333, 0.3631], ["H", 0.3333, 1.0, 0.3414], ["H", 0.1667, 0.1667, 0.3414], ["H", 0.3333, 0.5, 0.3414], ["H", 0.5, 0.8333, 0.3414], ["H", 0.6667, 0.6667, 0.3414], ["H", 0.6667, 0.1667, 0.3414], ["H", 0.8333, 0.5, 0.3414], ["H", 0.0, 0.8333, 0.3414], ["H", 1.0, 0.3333, 0.3414], ["Ga", 0.0031, 0.5016, 0.0063], ["Ga", 0.1573, 0.8315, 0.0026], ["Ga", 0.0092, 0.0107, 0.0015], ["Ga", 0.1902, 0.336, 0.9991], ["Ga", 0.3362, 0.6729, 0.9998], ["Ga", 0.3619, 0.195, 0.9944], ["Ga", 0.4808, 0.4915, 0.0008], ["Ga", 0.6794, 0.8432, 0.9989], ["Ga", 0.5026, 0.0008, 0.0009], ["Ga", 0.65, 0.3224, 0.9986], ["Ga", 0.8173, 0.6528, 0.9997], ["Ga", 0.8316, 0.1732, 0.0009], ["N", 0.1688, 0.6692, 0.0151], ["N", 0.3316, 0.0025, 0.0116], ["N", 0.1802, 0.17, 0.0145], ["N", 0.3306, 0.5102, 0.0159], ["N", 0.5063, 0.8343, 0.0135], ["N", 0.5057, 0.3456, 0.0168], ["N", 0.6569, 0.6642, 0.0124], ["N", 0.8399, 0.0098, 0.0148], ["N", 0.6652, 0.1685, 0.015], ["N", 0.8285, 0.4907, 0.0125], ["N", 0.9863, 0.8286, 0.0136], ["N", 0.0116, 0.3363, 0.0121], ["Ga", 0.169, 0.668, 0.0565], ["Ga", 0.3338, 0.0028, 0.054], ["Ga", 0.1699, 0.1673, 0.0551], ["Ga", 0.3332, 0.5014, 0.0562], ["Ga", 0.5013, 0.8332, 0.0549], ["Ga", 0.4993, 0.3336, 0.0565], ["Ga", 0.664, 0.6661, 0.0545], ["Ga", 0.8337, 0.0007, 0.0556], ["Ga", 0.6659, 0.167, 0.0558], ["Ga", 0.8302, 0.4983, 0.0554], ["Ga", 0.9973, 0.833, 0.0552], ["Ga", 0.0025, 0.3319, 0.0552], ["N", 0.0, 0.5, 0.069], ["N", 0.1667, 0.8333, 0.069], ["N", 0.0, 0.0, 0.069], ["N", 0.1667, 0.3333, 0.069], ["N", 0.3333, 0.6667, 0.069], ["N", 0.3333, 0.1667, 0.069], ["N", 0.5, 0.5, 0.069], ["N", 0.6667, 0.8333, 0.069], ["N", 0.5, 0.0, 0.069], ["N", 0.6667, 0.3333, 0.069], ["N", 0.8333, 0.6667, 0.069], ["N", 0.8333, 0.1667, 0.069], ["Ga", 0.0, 0.5, 0.1108], ["Ga", 0.1667, 0.8333, 0.1108], ["Ga", 0.0, 0.0, 0.1108], ["Ga", 0.1667, 0.3333, 0.1108], ["Ga", 0.3333, 0.6667, 0.1108], ["Ga", 0.3333, 0.1667, 0.1108], ["Ga", 0.5, 0.5, 0.1108], ["Ga", 0.6667, 0.8333, 0.1108], ["Ga", 0.5, 0.0, 0.1108], ["Ga", 0.6667, 0.3333, 0.1108], ["Ga", 0.8333, 0.6667, 0.1108], ["Ga", 0.8333, 0.1667, 0.1108], ["N", 0.1667, 0.6667, 0.1244], ["N", 0.3333, 1.0, 0.1244], ["N", 0.1667, 0.1667, 0.1244], ["N", 0.3333, 0.5, 0.1244], ["N", 0.5, 0.8333, 0.1244], ["N", 0.5, 0.3333, 0.1244], ["N", 0.6667, 0.6667, 0.1244], ["N", 0.8333, 1.0, 0.1244], ["N", 0.6667, 0.1667, 0.1244], ["N", 0.8333, 0.5, 0.1244], ["N", 0.0, 0.8333, 0.1244], ["N", 1.0, 0.3333, 0.1244], ["Ga", 0.1667, 0.6667, 0.1662], ["Ga", 0.3333, 1.0, 0.1662], ["Ga", 0.1667, 0.1667, 0.1662], ["Ga", 0.3333, 0.5, 0.1662], ["Ga", 0.5, 0.8333, 0.1662], ["Ga", 0.5, 0.3333, 0.1662], ["Ga", 0.6667, 0.6667, 0.1662], ["Ga", 0.8333, 1.0, 0.1662], ["Ga", 0.6667, 0.1667, 0.1662], ["Ga", 0.8333, 0.5, 0.1662], ["Ga", 0.0, 0.8333, 0.1662], ["Ga", 1.0, 0.3333, 0.1662], ["N", 0.0, 0.5, 0.1798], ["N", 0.1667, 0.8333, 0.1798], ["N", 0.0, 0.0, 0.1798], ["N", 0.1667, 0.3333, 0.1798], ["N", 0.3333, 0.6667, 0.1798], ["N", 0.3333, 0.1667, 0.1798], ["N", 0.5, 0.5, 0.1798], ["N", 0.6667, 0.8333, 0.1798], ["N", 0.5, 0.0, 0.1798], ["N", 0.6667, 0.3333, 0.1798], ["N", 0.8333, 0.6667, 0.1798], ["N", 0.8333, 0.1667, 0.1798], ["Ga", 0.0, 0.5, 0.2215], ["Ga", 0.1667, 0.8333, 0.2215], ["Ga", 0.0, 0.0, 0.2215], ["Ga", 0.1667, 0.3333, 0.2215], ["Ga", 0.3333, 0.6667, 0.2215], ["Ga", 0.3333, 0.1667, 0.2215], ["Ga", 0.5, 0.5, 0.2215], ["Ga", 0.6667, 0.8333, 0.2215], ["Ga", 0.5, 0.0, 0.2215], ["Ga", 0.6667, 0.3333, 0.2215], ["Ga", 0.8333, 0.6667, 0.2215], ["Ga", 0.8333, 0.1667, 0.2215], ["N", 0.1667, 0.6667, 0.2352], ["N", 0.3333, 1.0, 0.2352], ["N", 0.1667, 0.1667, 0.2352], ["N", 0.3333, 0.5, 0.2352], ["N", 0.5, 0.8333, 0.2352], ["N", 0.5, 0.3333, 0.2352], ["N", 0.6667, 0.6667, 0.2352], ["N", 0.8333, 1.0, 0.2352], ["N", 0.6667, 0.1667, 0.2352], ["N", 0.8333, 0.5, 0.2352], ["N", 0.0, 0.8333, 0.2352], ["N", 1.0, 0.3333, 0.2352], ["H", 0.3333, 1.0, 0.2569], ["H", 0.1667, 0.1667, 0.2569], ["H", 0.3333, 0.5, 0.2569], ["H", 0.5, 0.8333, 0.2569], ["H", 0.6667, 0.6667, 0.2569], ["H", 0.6667, 0.1667, 0.2569], ["H", 0.8333, 0.5, 0.2569], ["H", 0.0, 0.8333, 0.2569], ["H", 1.0, 0.3333, 0.2569], ["Sm", 0.2772, 0.4878, 0.9321], ["Sm", 0.4649, 0.1125, 0.8013], ["O", 0.6781, 0.3464, 0.6355], ["O", 0.1763, 0.8438, 0.637], ["Sm", 0.3106, 0.8605, 0.9398], ["O", 0.5277, 0.5069, 0.6374], ["O", 0.5693, 0.45, 0.7556], ["O", 0.0511, 0.2877, 0.83], ["Sm", 0.2264, 0.1739, 0.9272], ["Sm", 0.407, 0.4197, 0.7926], ["Sm", 0.5219, 0.8131, 0.7868], ["O", 0.9447, 0.1851, 0.7581], ["Sm", 0.8267, 0.2613, 0.7276], ["Nb", 0.8744, 0.9905, 0.7703], ["Sm", 0.7149, 0.5201, 0.666], ["N", 0.6953, 0.8912, 0.7542], ["N", 0.9408, 0.7678, 0.8443], ["O", 0.4049, 0.0762, 0.8506], ["Sm", 0.4623, 0.8029, 0.6634], ["O", 0.9575, 0.4408, 0.8618], ["O", 0.009, 0.0566, 0.6915], ["O", 0.3225, 0.6697, 0.9597], ["O", 0.6735, 0.3647, 0.9038], ["O", 0.294, 0.2032, 0.7159], ["Sm", 0.5137, 0.2676, 0.7227], ["O", 0.2863, 0.4612, 0.7553], ["O", 0.745, 0.8814, 0.9611], ["O", 0.3467, 0.3374, 0.8386], ["O", 0.29, 0.4612, 0.6949], ["N", 0.8219, 0.1878, 0.961], ["Sm", 0.6294, 0.1651, 0.9323], ["O", 0.8648, 0.6676, 0.7839], ["Sm", 0.4729, 0.5791, 0.7242], ["O", 0.7782, 0.1053, 0.6325], ["O", 0.2101, 0.2119, 0.7773], ["O", 0.4014, 0.3424, 0.9014], ["O", 0.5329, 0.4483, 0.6958], ["N", 0.4862, 0.9608, 0.9064], ["O", 0.5027, 0.6032, 0.9207], ["Sm", 0.341, 0.8775, 0.7234], ["O", 0.0893, 0.5674, 0.7984], ["Sm", 0.1481, 0.272, 0.728], ["Sm", 0.8394, 0.9269, 0.8651], ["Sm", 0.1627, 0.5371, 0.8406], ["N", 0.4663, 0.0312, 0.6881], ["N", 0.9632, 0.9208, 0.747], ["O", 0.3202, 0.6273, 0.6374], ["Sm", 0.7403, 0.6935, 0.8184], ["N", 0.488, 0.6344, 0.8163], ["O", 0.8186, 0.0092, 0.9104], ["Sm", 0.5911, 0.834, 0.9244], ["Sm", 0.1456, 0.1466, 0.8259], ["O", 0.9208, 0.4888, 0.7434], ["O", 0.148, 0.785, 0.7532], ["Sm", 0.1515, 0.5654, 0.7555], ["N", 0.0206, 0.4983, 0.6425], ["O", 0.5782, 0.3432, 0.8129], ["O", 0.6543, 0.5435, 0.8583], ["Sm", 0.8544, 0.5587, 0.8757], ["Sm", 0.9317, 0.7006, 0.7361], ["Nb", 0.9075, 0.0947, 0.9448], ["Sm", 0.8209, 0.1686, 0.8138], ["O", 0.7127, 0.2259, 0.7733], ["N", 0.0757, 0.0779, 0.8737], ["O", 0.2533, 0.6929, 0.6874], ["O", 0.7882, 0.1064, 0.8588], ["N", 0.331, 0.1499, 0.6415], ["Sm", 0.0027, 0.8695, 0.6634], ["Sm", 0.9607, 0.8135, 0.9436], ["N", 0.0372, 0.0448, 0.9616], ["O", 0.9808, 0.7339, 0.903], ["O", 0.5974, 0.796, 0.8755], ["O", 0.1876, 0.9188, 0.6929], ["O", 0.7769, 0.6145, 0.961], ["Sm", 0.4612, 0.5596, 0.868], ["O", 0.2217, 0.9964, 0.8025], ["O", 0.7112, 0.3344, 0.6972], ["O", 0.5723, 0.9993, 0.8137], ["Sm", 0.199, 0.0339, 0.754], ["N", 0.8492, 0.9612, 0.8117], ["Sm", 0.6608, 0.1723, 0.6617], ["O", 0.849, 0.6914, 0.6356], ["Sm", 0.3566, 0.3506, 0.6642], ["O", 0.5104, 0.9746, 0.9628], ["O", 0.1095, 0.7734, 0.9658], ["O", 0.2078, 0.9725, 0.9206], ["Sm", 0.9634, 0.1724, 0.6605], ["O", 0.9828, 0.0135, 0.6338], ["Sm", 0.9995, 0.2617, 0.8787], ["Sm", 0.7422, 0.4351, 0.779], ["O", 0.4209, 0.0694, 0.7527], ["O", 0.2341, 0.4901, 0.8838], ["Sm", 0.4862, 0.9202, 0.8598], ["O", 0.0703, 0.2604, 0.9259], ["N", 0.3335, 0.3648, 0.968], ["O", 0.0294, 0.3659, 0.6968], ["O", 0.7747, 0.0963, 0.6928], ["Nb", 0.3196, 0.996, 0.6609], ["Sm", 0.0834, 0.767, 0.8077], ["Sm", 0.1522, 0.9081, 0.8737], ["O", 0.1678, 0.349, 0.6404], ["Nb", 0.1543, 0.5126, 0.6671], ["O", 0.3825, 0.7329, 0.7487], ["Sm", 0.5046, 0.297, 0.864], ["Sm", 0.7901, 0.9068, 0.7089], ["N", 0.5229, 0.248, 0.9645], ["Sm", 0.5801, 0.4519, 0.936], ["O", 0.4733, 0.9812, 0.6349], ["O", 0.2365, 0.7711, 0.8471], ["O", 0.579, 0.7543, 0.6926], ["O", 0.8387, 0.7233, 0.6955]]}, "definitions": "The barrier for holes is the channel's valence edge less the insulator's, and that for electrons is the insulator's conduction edge less the channel's. By our own rule, the glass's valence edge passes over one filled level for every 20 anions, which in oxides usually puts it 0.2 to 0.7 eV under the highest, and with nitrogen can put it further. Its conduction edge passes over up to as many empty levels that are spread over fewer than ten atoms.", "run_times": ["r²SCAN and HSE06 on the channel's crystal in our DFT code (4 atoms): 11 s on 16 vCPUs (Intel Xeon).", "melt, quench and vibrations of the glass with PET-MAD, 6 runs (98 atoms): 893 to 1,673 s each on 4 vCPUs (Intel Xeon).", "r²SCAN relaxation of the glass in our DFT code, 6 runs (98 atoms): 257 to 866 s each on 16 vCPUs (AMD EPYC, Intel Xeon).", "levels of the glass in our DFT code, once with HSE06 and twice with dielectric-dependent PBE0, 6 runs (98 atoms): 407 to 1,509 s each on 16 vCPUs (Intel Xeon).", "melt and quench of the insulator on the channel with PET-MAD, 10 runs (279 atoms): 781 to 1,547 s each on 16 vCPUs (AMD EPYC, Intel Xeon).", "r²SCAN relaxation of the stack in our DFT code, 10 runs (369 atoms): 558 to 919 s each on 16 vCPUs (AMD EPYC, Intel Xeon)."]}